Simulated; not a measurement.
{"formula": "USi3", "space_group": "Pm-3m", "property": "relaxed structure and ground state", "method": {"name": "PBE0", "program": "dft", "in_general": "The crystal is relaxed with density functional theory in a plane-wave PAW code, using PBE0, a hybrid functional with a quarter of exact exchange, with spin. DFT starts from a learned potential's guess (PET-MAD or PET-OMat) where that lies near the starting structure, and from the starting structure too where the guess goes far. A few collinear magnetic orders are tried wherever a moment survives, and the relaxation keeps the starting symmetry unless such an order lowers it. All this is at 0 K, for perfectly ordered crystals, without zero-point energy, spin–orbit coupling, a Hubbard U or long-range dispersion forces. Here r²SCAN relaxes each crystal first and searches its magnetic orders. PBE0 then relaxes it again on a coarser k-mesh, and its energy is corrected to the usual mesh by the change that r²SCAN shows between the two. In HSE06, where we tested it, that leaves an error of about 2 meV per atom in an insulator, and up to 20 in a metal. Where both functionals give a crystal no moments and a gap of over 0.15 eV, and r²SCAN shows that the coarser mesh displaces its structure, that is corrected in the same way.", "caveats": ["Elemental U has several states of the f electrons in PBE0, and we haven't checked that the lowest is found. So a formation energy is less sure than usual.", "The moments on uranium are the spins alone, without the orbital moment, which opposes the spin and is usually as large or larger. The real moments on uranium, and their order, may be quite different, and in many such metals they vanish."]}, "notes": ["The moments on uranium are the spins alone, without the orbital moment, which opposes the spin and is usually as large or larger. The real moments on uranium, and their order, may be quite different, and in many such metals they vanish.", "Uranium has no stable isotope, so this crystal is radioactive.", "PBE0 began from r²SCAN's result, and ran on a coarser k-mesh. Its energy is corrected to the usual mesh by the change that r²SCAN shows between the two, which in a metal leaves it uncertain by 5 to 20 meV per atom.", "Elemental U has several states of the f electrons in PBE0, and we haven't checked that the lowest is found. So a formation energy is less sure than usual."], "structure": {"cell": {"a": 4.016}, "sites": [["U", "1a", 0, 0, 0], ["Si", "3c", 0, 0.5, 0.5]], "relaxed_in": "PBE0", "starting_structure": "a measured one from the Crystallography Open Database", "before_relaxation": {"space_group": "Pm-3m", "cell": {"a": 4.036}, "sites": [["U", "1a", 0, 0, 0], ["Si", "3c", 0, 0.5, 0.5]]}}, "values": {"volume_Å3_per_atom": 16.2, "density_g_per_cm3": 8.26, "formation_energy_eV_per_atom": -0.433, "band_gap_eV": 0.0, "magnetic_order": "antiferromagnetic", "net_spin_moment_μB_per_formula_unit": 0.0, "largest_atomic_spin_moment_μB": 1.44}, "measured": ["Measured at an unlisted temperature: a = 4.036 Å (Fiz.-Khim. Splavov Tugoplavkikh Soedin. Toriem Uranom, page 123, 1972; COD 1539619). The relaxed volume is 1.5% smaller."], "notes_on_the_results": {"notes": ["Relaxed USi₃: space group Pm-3m, 4 atoms in the primitive cell, 16.20 Å³ per atom, 8.26 g/cm³", "Neighbours: U has 12 Si at 2.84 Å [cuboctahedron]. Si has 4 U at 2.84 Å and 8 Si at 2.84 Å [cuboctahedron].", "Formation energy: −0.433 eV per atom, from α-U (space group Cmcm) and Si (space group Fd-3m).", "Magnetism: antiferromagnetic, with no net moment. Spins are opposed in 1/3 of the U–U pairs at 4.02 Å and in 2/3 at 5.68 Å. The spins form alternating (100) layers, 4.0 Å apart. The moments within atomic spheres, whose radii are about 0.4 of each atom's shortest bond and so grow with it, are U ±1.44 μB. This order is the lowest that a search in r²SCAN found from five collinear starts. In r²SCAN itself, the best order with opposed spins lies 34 meV per U below parallel spins.", "This order strains the crystal by up to 0.8%, which is averaged out in the structure above.", "r²SCAN had relaxed the crystal to 16.31 Å³ per atom.", "Band gap (PBE0): none, so it is a metal."]}, "run_times": {"this_calculation": ["r²SCAN single point, 15 runs: from 3 s (4 atoms, 500 k-points, light settings) to 39 s (8 atoms, 648 k-points, spin-polarised) on 4 vCPUs, summing to 4.0 min.", "r²SCAN relaxation, 3 runs (4 atoms, 4 steps): from 26 s (3,456 k-points) to 38 s (686 k-points, spin-polarised) on 4 vCPUs (AMD EPYC), summing to 97 s.", "r²SCAN relaxation (8 atoms, 294 k-points, spin-polarised, 5 steps): 29 s on 16 vCPUs (AMD EPYC).", "PBE0 single point, 3 runs: from 34 s (4 atoms, 432 k-points) to 8.7 min (8 atoms, 216 k-points, spin-polarised) on 16 vCPUs (AMD EPYC), summing to 15 min.", "PBEsol+U single point, 4 runs (8 atoms, 18 k-points, spin-polarised): 5 to 9 s each on 4 vCPUs (Intel Xeon), summing to 31 s.", "PBEsol+U search for the lowest filling of the orbitals (8 atoms, 18 k-points, spin-polarised, light settings): 4 s on 4 vCPUs (Intel Xeon).", "PBE0 relaxation (8 atoms, 216 k-points, spin-polarised, 4 steps): 11 min on 16 vCPUs (AMD EPYC).", "Together these used 7.6 vCPU-hours."]}}